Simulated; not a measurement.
{"material": "amorphous As₅Se₅₁S₄₄", "nominal_atomic_percent": {"As": 5.0, "S": 44.0, "Se": 51.0}, "how_its_cells_were_made": "A learned potential (a NEP) cooled 6 melts of about 100 atoms (starting temperature 1200 K) at 0.7 K/ps, under 0.3 GPa, and another, PET-MAD, annealed them. VASP, in r²SCAN+rVV10 without spin, then relaxed each glass's atoms and volume at 0 K. The melts were cooled under a load, which was chosen to bring six trial glasses near their measured densities. So fast a quench leaves more disorder than a real glass has, and the composition may really crystallise or unmix.", "cell": "Number 3 of 6. One cell's values scatter about the glass's.", "atoms_in_the_cell": {"As": 4, "S": 44, "Se": 51}, "structure": {"method": "A learned potential's quench, last relaxed in r²SCAN+rVV10 by our DFT code.", "cubic_cell_side_angstrom": 14.239, "positions_angstrom": {"As": [[13.89, 13.45, 11.09], [1.26, 9.78, 0.82], [11.44, 12.63, 5.72], [13.46, 11.3, 8.76]], "S": [[14.1, 11.54, 0.62], [6.31, 8.4, 13.71], [7.86, 11.16, 4.23], [4.75, 9.16, 2.51], [4.67, 3.68, 2.21], [4.78, 0.08, 6.67], [12.05, 8.57, 10.15], [14.11, 8.1, 1.46], [0.57, 13.12, 9.05], [7.45, 3.31, 0.33], [6.52, 6.36, 4.09], [1.95, 6.16, 10.99], [14.05, 3.51, 4.24], [1.77, 4.04, 3.99], [1.31, 9.05, 12.89], [2.13, 10.58, 11.82], [3.15, 3.78, 0.83], [13.3, 2.56, 2.54], [6.95, 14.0, 12.98], [8.52, 0.32, 2.26], [9.52, 9.42, 12.09], [4.58, 13.75, 10.28], [2.37, 10.32, 7.4], [4.39, 8.19, 6.45], [4.14, 13.41, 4.86], [13.1, 14.18, 6.01], [12.25, 7.74, 6.83], [13.13, 3.91, 1.02], [11.97, 6.32, 3.06], [9.04, 2.19, 3.11], [10.02, 9.04, 2.79], [4.02, 1.4, 10.77], [12.82, 11.45, 10.94], [11.37, 12.92, 13.28], [0.53, 11.97, 4.58], [9.99, 1.8, 4.81], [1.46, 3.84, 8.59], [14.18, 13.93, 4.31], [7.02, 6.57, 8.49], [8.07, 9.53, 2.88], [7.38, 5.34, 0.69], [9.91, 8.49, 10.37], [9.28, 2.92, 13.74], [9.1, 10.69, 5.76]], "Se": [[9.01, 3.06, 11.55], [5.54, 11.3, 8.05], [6.75, 13.6, 10.85], [10.96, 5.22, 4.73], [11.3, 12.12, 8.05], [0.13, 5.93, 12.21], [11.05, 9.71, 0.93], [5.5, 9.21, 11.8], [3.28, 3.09, 7.56], [10.29, 13.99, 11.71], [12.47, 6.85, 8.86], [3.71, 6.1, 12.32], [7.16, 12.06, 14.11], [4.19, 11.02, 12.51], [10.81, 3.65, 8.48], [10.31, 7.04, 6.03], [1.94, 6.24, 3.8], [6.01, 12.44, 1.88], [5.8, 4.77, 5.48], [9.89, 1.48, 8.18], [10.37, 8.02, 13.69], [0.94, 2.38, 11.49], [4.02, 11.17, 1.95], [12.06, 0.85, 10.59], [12.6, 3.59, 6.94], [3.37, 0.72, 3.56], [7.42, 10.29, 8.89], [2.26, 14.22, 13.89], [6.92, 5.94, 10.58], [0.52, 1.6, 13.71], [4.79, 2.93, 9.35], [6.63, 13.29, 7.12], [5.22, 1.55, 2.25], [8.15, 5.7, 2.75], [14.23, 2.26, 7.98], [4.04, 3.88, 13.03], [8.21, 9.08, 7.03], [1.48, 6.57, 1.48], [7.42, 4.74, 7.18], [10.35, 13.37, 2.4], [11.81, 14.23, 0.77], [1.27, 13.08, 1.42], [11.3, 5.16, 1.32], [9.18, 5.38, 11.12], [2.89, 6.83, 7.25], [13.44, 3.9, 11.35], [4.54, 7.88, 0.7], [3.16, 9.71, 5.4], [8.36, 1.75, 6.41], [1.24, 8.56, 7.97], [12.78, 10.98, 4.47]]}}, "density": {"method": "The volume that VASP's r²SCAN+rVV10 gave after the learned potential's quench.", "known_error": "It was about 4% under the measured density in 32 chalcogenide glasses and films.", "g_per_cm3": 3.3}, "thermal_conductivity": {"method": "Calculated by the harmonic theory of Allen and Feldman, in r²SCAN+rVV10 without spin, by our plane-wave PAW DFT code. That relaxed the cell's atoms again at its volume, to 0.003 eV/Å, and found its force constants by perturbation theory, at 300 eV and Γ. They were interpolated to 4×4×4 wavevectors, with the long-ranged forces of the Born charges. A mode's diffusivity sums its couplings to the others by the heat flux, and we gave that sum's delta function a Gaussian's standard deviation of 0.45 meV, which is four spacings of the lower half of the modes. The modes have Bose–Einstein statistics, and the structure is frozen at every temperature. Anharmonicity, the long free paths of sound waves, any electrons' heat and a film's interfaces are left out.", "known_error": "It usually reads low, and it failed its check on changes. For about 35 chalcogenide glasses and films at room temperature, it gave a median of about 0.75 of the measured value, and 0.6 to 1.15 for eight in ten. Most bulk selenides read about 0.7, as did Ge₂Sb₂Te₅, the best-measured film, while one laboratory's films and two Te-rich glasses mostly read high. It followed the changes among bulk Ge–Ga–Se glasses, but among like tellurides it did worse than assuming none. Other temperatures are unchecked, and many such glasses soften or crystallise below 600 K.", "at_300_k_w_per_m_k": 0.123, "along_x_y_and_z_at_300_k_w_per_m_k": [0.103, 0.127, 0.138], "by_temperature_w_per_m_k": {"100 K": 0.114, "150 K": 0.119, "200 K": 0.121, "250 K": 0.122, "300 K": 0.123, "400 K": 0.123, "500 K": 0.124, "600 K": 0.124}}, "dielectric_response": {"method": "Perturbation theory in r²SCAN+rVV10 by our DFT code, on one shifted k-point, with the ions' part from the harmonic modes at Γ. One soft mode can dominate that part in a cell.", "known_error": "These weren't checked against measurements, and defect levels in a quenched cell's gap can inflate them. In 99 chalcogenide cells the electronic constant was a median 6% above that of a method in VASP, and the static one 9%.", "electronic_dielectric_constant": 5.99, "static_dielectric_constant": 6.98, "mean_born_charges_e": {"As": 1.73, "S": -0.22, "Se": 0.06}}, "run_times": ["r²SCAN+rVV10 relaxation, perturbation theory with a field and Allen–Feldman sums in our DFT code (99 atoms): 874 s on 16 vCPUs (AMD EPYC)."]}